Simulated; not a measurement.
{"formula": "Ra2PbO4", "space_group": "I4/mmm", "property": "lattice thermal conductivity", "of": {"temperature_K": 600}, "method": {"name": "the phonons' Boltzmann equation with three-phonon, four-phonon and isotope scattering, and wave-like tunnelling between branches, on forces from r²SCAN", "program": "The DFT code, phono3py 4.13 and FourPhonon 1.3, with our own scripts for the force constants", "known_error": "In our tests near 300 K, some in PBEsol, crystals that were too anharmonic for this method or had imaginary modes came out at 0.3 to 4 times the measured value."}, "notes": ["The crystal is taken as perfectly ordered, and any mixing of its elements on one kind of site, as in a solid solution, would usually lower the conductivity, and greatly if their masses differ widely.", "Ra is taken as one isotope, and the defects that radioactive decay leaves in a real crystal, which lower its conductivity, are left out.", "Wavevectors q are in the reciprocal axes of the conventional cell.", "The vibrations are calculated without spin–orbit coupling, which can shift them with such heavy atoms.", "The remaining notes are on the crystal's structure and ground state.", "Rough estimates, from structures that learned potentials relaxed, put some other structures of this formula higher, and DFT didn't calculate them.", "Nearly all the compounds of Ra from which the hull is built are copies of like elements' compounds, so a missing competing phase is likelier than usual.", "The gap in r²SCAN is typically 20 to 30% too narrow, by our tests."], "caution": "Some of these results are doubtful; see the notes after them.", "values": {"conductivity_W_per_m_K": null}, "structure": {"cell": {"a": 4.38, "c": 13.673}, "sites": [["Ra", "4e", 0, 0, 0.3558], ["Pb", "2a", 0, 0, 0], ["O", "4c", 0, 0.5, 0], ["O", "4e", 0, 0, 0.1579]], "relaxed_in": "r²SCAN", "starting_structure": "a guess, made by putting other elements into another crystal's structure, with its cell estimated from like compounds, by learned potentials and a fit to DFT's volumes"}, "ground_state": {"method": "r²SCAN", "program": "dft", "energy_above_hull_meV_per_atom": 0, "magnetic_order": "none"}, "notes_on_the_results": {"notes": ["The conductivity isn't settled, since at 600 K the calculated widths of its phonons are on average 12.3% of their frequencies, and we trust this perturbation theory only up to 8%. Without four-phonon scattering, whose calculated rates are unsure once they are so high, the mean width would be 7.5%. The fitted force constants give no imaginary phonon.", "The solution itself came to 1.42 W/(m K), as a mean over directions. That and the figures below may be far off, and count as no values. In our tests, crystals that were too anharmonic mostly came out at 0.4 to 0.9 times their measured conductivities, but CuI at 4 times. The force constants were fitted to the forces in 98 randomly displaced supercells, with Born charges found by perturbation theory with r²SCAN.", "By direction, the solution came to 1.45 W/(m K) in the plane of a and b, and 1.35 along c.", "The heat capacity is 2.14 MJ/(m³ K). In displacements as large as classical thermal motion's, the cubic forces are 26% of the harmonic ones. The strongest bonds set that figure, which says little of a loosely held atom. Over all the modes, most of which carry little heat, the phonons' widths are on average 12.3% of their frequencies, and would be 7.5% without four-phonon scattering. Four-phonon collisions make 24% of the scattering of those that carry the heat.", "Half of the heat is carried by phonons below 39 cm⁻¹, and nine tenths below 246, in a spectrum that reaches 606 and whose widest gap runs from 337 to 387. Half is carried by free paths of over 10 nm, in modes that hold 0.93% of the heat capacity. Half is carried by phonons that are faster than 2.0 km/s, and half by those that live longer than 4.7 ps. These medians follow whichever modes still carry the heat, so more scattering can raise them.", "By frequency, in steps of 50 cm⁻¹ from zero, the shares of the heat are 61, 14, 8, 4, 4, 3, 1 and 0%, with 5% above 400. By branch, counted from the lowest at each wavevector, the first 6 carry 22, 19, 22, 2, 7 and 2%, and the other 15 together 26%.", "These are the 8 modes with the largest shares of the heat on this mesh of 1,690 wavevectors, each with its number of equivalent wavevectors, its frequency, speed and lifetime, and their joint share: branch 3 at q = (1/13, 0, 1/5), ×8, 30 cm⁻¹, 3.8 km/s, 15 ps, 4.9%; branch 3 at q = (1/13, 0, 0), ×4, 24 cm⁻¹, 3.9 km/s, 16 ps, 3.4%; branch 3 at q = (1/13, 1/13, 1/5), ×8, 37 cm⁻¹, 3.6 km/s, 12 ps, 3.0%; branch 1 at q = (1/13, 0, 1/5), ×8, 16 cm⁻¹, 2.0 km/s, 31 ps, 2.8%; branch 1 at q = (1/13, 0, 0), ×4, 11 cm⁻¹, 1.9 km/s, 51 ps, 2.5%; branch 3 at q = (0, 0, 1/5), ×2, 21 cm⁻¹, 4.2 km/s, 26 ps, 2.5%; branch 3 at q = (1/13, 1/13, 0), ×4, 32 cm⁻¹, 3.6 km/s, 16 ps, 2.4%; branch 2 at q = (1/13, 0, 0), ×4, 13 cm⁻¹, 2.2 km/s, 37 ps, 2.4%. The modes nearest Γ also stand for the longer waves that the mesh misses, so their shares, and those of the lowest frequencies, depend on the mesh. The four-phonon rates are sampled at random, so the lifetime and share of a mode that is scattered mostly that way can be far off.", "It would be 28% higher without four-phonon scattering, the same with one isotope of each element, and 1% lower by relaxation times, which treat every collision as resisting the flow. Tunnelling between modes gives 24% of it, or 0.33 W/(m K), which is left out of the shares of the heat above. Our own correction for the longest sound waves, which phono3py's mesh samples poorly, gives 9% of the conductivity. In grains of 100 nm, whose walls scatter every phonon, it is 1.20 W/(m K), or 85% as much. That includes 0.33 W/(m K) of tunnelling, which was calculated again with the walls' scattering added to the modes' widths. Of the heat in those grains, tunnelling aside, half is carried below 49 cm⁻¹ and nine tenths below 275, and the lowest three branches carry 54%. With tunnelling, the conductivity within such a grain is 1.26 W/(m K) along a, 1.26 along b and 1.08 along c. Tunnelling isn't calculated again for the mean values without four-phonon scattering and with one isotope of each element, but is held at 0.33 W/(m K).", "By the fitted force constants, the lowest optical mode at Γ is 62 cm⁻¹, moving the atoms mostly perpendicular to c, with 99% of its kinetic energy on Ra; and the lowest mode of the waves that double the cell, at the zone-boundary point q = (0, 0, 1), is 35 cm⁻¹, moving the atoms mostly perpendicular to c, with 57% of its kinetic energy on Ra and 34% on Pb. Under 40 cm⁻¹ the fit can be off by tens of cm⁻¹, and can hide a weak instability. A mode can be low because its atoms are heavy, so these shares needn't show which atom is held most loosely.", "At 600 K its phonons are strongly damped. Heat then also shifts their frequencies, which is left out, and can change the value by a third or more.", "A separate calculation of its harmonic spectrum, by frozen waves, found no imaginary mode at its own wavevectors."]}, "run_times": {"this_property": ["Drawing of randomly displaced supercells: 1 s on 4 vCPUs (Intel Xeon).", "r²SCAN single point, 100 runs: from 22 s (21 atoms, 18 k-points) to 2.3 min (35 atoms, 12 k-points) on 4 vCPUs, summing to 2.1 h.", "r²SCAN single point, 2 runs (35 atoms, 3×3×3 k-mesh): 28 to 34 s each on 16 vCPUs (AMD EPYC).", "r²SCAN DFPT permittivity and Born charges with their ground state (7 atoms, 147 k-points, 256-point k-mesh for the field's response in a reduced basis, 1,728-point k-mesh for the sum of the electric susceptibility): 8.4 min on 4 vCPUs (Intel Xeon).", "phono3py and FourPhonon, phonon Boltzmann transport with three-phonon scattering and randomly sampled four-phonon processes, after a fit of force constants to given forces (7 atoms, 1,690 three-phonon q-points): 5.2 min on 16 vCPUs (AMD EPYC).", "Together these used 11 vCPU-hours."]}}